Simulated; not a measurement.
{"formula": "Zr3SbN", "space_group": "Cmcm", "property": "Mössbauer parameters", "of": {"nucleus": "121Sb"}, "method": {"name": "r²SCAN", "program": "dft", "known_error": "In our tests its isomer shifts missed 16 measured ones by 0.5 mm/s on average, and its quadrupole couplings missed 83 measured ones of various elements, three of them Sb's, by 10% in the median."}, "notes": ["The parameters are for atoms at rest. Velocities are for the γ ray of 37.13 keV. The coupling is eQVzz, for the ground level's tabulated quadrupole moment Q of −543 mb (Stone, IAEA, INDC(NDS)-0833, 2021).", "The isomer shift is against InSb, from the density at the nucleus by a straight line that is fitted to the measured shifts of 16 sites. In our tests that line put InSb itself at +0.47 mm/s, and not at zero. How well it ranks similar crystals hasn't been tested.", "Spin–orbit coupling is left out, which can move the gradients at and beside Sb. In our tests it moved some heavy elements' by next to nothing, and Bi's in Bi₂Se₃ by over half."], "structure": {"cell": {"a": 3.566, "b": 11.612, "c": 8.803}, "sites": [["Zr", "4c", 0, 0.0471, 0.25], ["Zr", "8f", 0, 0.3752, 0.0472], ["Sb", "4c", 0, 0.746, 0.25], ["N", "4a", 0, 0, 0]], "relaxed_in": "r²SCAN", "starting_structure": "a calculated one from the Alexandria database"}, "values": {"sites": {"Sb": {"isomer_shift_mm_per_s": 2.15, "quadrupole_coupling_mm_per_s": -1.95, "Vzz_1e21_V_per_m2": 4.44, "asymmetry": 0.29, "Vzz_axis": "along b"}}}, "ground_state": {"method": "r²SCAN", "program": "dft", "energy_above_hull_meV_per_atom": 5, "magnetic_order": "none"}, "notes_on_the_results": {"notes": ["By Löwdin's projections, Sb's valence shell holds 1.46 s and 3.74 p electrons, of which the p orbital along the axis of Vzz holds 1.23 electrons, and the two across it 1.25 each on average. These counts move charge from anions to cations, so they compare only between sites with like neighbours, and to about 0.03 electron. In our tests an imbalance of under 0.2 electron followed the gradient poorly. In a few test crystals an s electron was worth about −19 mm/s of shift, and a p electron +1."]}, "run_times": {"this_property": ["r²SCAN single point with electric field gradients, 2 runs (10 atoms): 12 s (1,080 k-points) and 18 s (2,304 k-points) on 16 vCPUs (AMD EPYC).", "r²SCAN single point (10 atoms, 576 k-points): 31 s on 4 vCPUs (AMD EPYC).", "Together these used 10 vCPU-minutes."]}}